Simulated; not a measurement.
{"material": "amorphous Mg₀.₇In₀.₃O₁.₁₅ on Ge", "family": "amorphous insulators on silicon, germanium and other cubic channels", "design": {"channel": "Ge", "host": "Mg", "guest": "In", "share": 0.3, "nitrogen": 0}, "what": "one periodic stack of amorphous Mg₀.₇In₀.₃O₁.₁₅ and Ge(001), with two interfaces", "formula": "In22Mg51Ge88O100", "method": "A stack is periodic, with two abrupt interfaces on Ge(001), and has no native oxide, interlayer, hydrogen or fixed charge. The insulator has just enough extra anions to take the electrons of the faces' cut bonds. The insulator was melted and quenched between the faces by the learned potential PET-MAD, with every mass set to 25 u, under restraints that keep the channel whole, its back bonds free of anions, the anions apart and the film unpolarised. Then r²SCAN relaxed it for up to about eight steps at one k-point, with the channel's inner planes held, and lined up the two sides by the potentials at their atoms. The insulator's edges are medians over 6 cells of the glass alone, which PET-MAD quenched and r²SCAN relaxed. They are from PBE0 with 1/ε∞ of exact exchange, in one snapshot of PET-MAD's zero-point and 300 K vibrations. The channel's edges are HSE06's at r²SCAN's lattice, with the valence edge raised as spin–orbit coupling raises r²SCAN's. The code is our DFT code, but for the channel's lattice and spin–orbit shift and the glass's ε∞, which are VASP's.", "check_against_measurements": {"summary": "This method failed its check, against internal photoemission from one group on 12 channels and photoemission from seven groups on silicon. Between channels, a change in the insulator's conduction edge over the channel's valence edge was 0.68 eV off (root mean square), where 0.5 was allowed and predicting no change gives 0.70. A change of insulator was 0.69 eV off for electrons, against 0.64, and 0.87 for holes, against 0.92. Without silica, both were about twice as far off as predicting no change. Against internal photoemission, the conduction edges of insulators other than silica lay 0.5 eV too low on silicon, on average, and 0.5 eV too high on germanium. Barriers for holes were 0.7 eV too high on average, and Al₂O₃'s and HfO₂'s on silicon 0.9 to 2.3 eV too high. Nine of the alloy channels weren't compared, SiGe among them. The channel's gap, which the barrier for electrons subtracts, is unchecked, as are the density, the permittivity and the bonds.", "properties": {}}, "caveats": ["The potential feels no long-range field, and it sets where the ions near the interface end up, and so the interface's dipole. Melting eight pairs again in r²SCAN moved their mean barriers by up to 0.7 eV, and the standard errors leave that out.", "A stack has a gap if r²SCAN gives it over 0.3 eV at its one k-point. The others are averaged in, and the mean is unsound if they are the majority.", "By our own rule, a cell is partly crystallised if its cations' strongest Bragg peak is over half a perfect crystal's. Glassy ones have 0.15 to 0.4 of it, and some lie between.", "The hybrid's gaps of these glasses can miss those of real films by about 2 eV either way. Silica's is 9.9 eV against a measured 8.9 (Afanas'ev and Stesmans, 2000)."], "this_stack": {"electron_barrier_ev": 0.253, "hole_barrier_ev": 3.176, "r2scan_gap_at_one_k_point_ev": 0.626}, "mean_of_all_stacks": {"electron_barrier_ev": 0.277, "hole_barrier_ev": 3.152, "percent_with_a_gap": 80.0}, "partly_crystallised": false, "strongest_bragg_peak_of_the_cations": 0.167, "mean_atom_of_the_channel_faces": {"bonds_to_insulator_anions": 2.125, "bonds_to_insulator_cations": 0.188, "bonds_along_the_face": 0.0, "share_with_under_four_bonds": 0.0}, "largest_force_left_ev_angstrom": 0.629, "quench_ps": 14.4, "structure_from_learned_potential": {"lattice_angstrom": [[11.361, 0.0, 0.0], [0.0, 11.361, 0.0], [0.0, 0.0, 33.566]], "sites_fractional": [["Ge", 0.9903, 0.9868, 0.4227], ["Ge", 0.2853, 0.2778, 0.4221], ["Ge", 0.9949, 0.4725, 0.4342], ["Ge", 0.2776, 0.7781, 0.426], ["Ge", 0.4853, 0.9924, 0.4265], ["Ge", 0.7687, 0.2777, 0.4287], ["Ge", 0.4988, 0.483, 0.4182], ["Ge", 0.7948, 0.7497, 0.4248], ["Ge", 0.1259, 0.3762, 0.3829], ["Ge", 0.3799, 0.1262, 0.3806], ["Ge", 0.1329, 0.8781, 0.3815], ["Ge", 0.3815, 0.6319, 0.3826], ["Ge", 0.6315, 0.3672, 0.3785], ["Ge", 0.8753, 0.1315, 0.3844], ["Ge", 0.6369, 0.8732, 0.3886], ["Ge", 0.8934, 0.6089, 0.3793], ["Ge", 0.0025, 0.2507, 0.3401], ["Ge", 0.252, 0.004, 0.3388], ["Ge", 0.0045, 0.7507, 0.3391], ["Ge", 0.2502, 0.5057, 0.3406], ["Ge", 0.5024, 0.2471, 0.3377], ["Ge", 0.7495, 0.0032, 0.3418], ["Ge", 0.5081, 0.7564, 0.3411], ["Ge", 0.7517, 0.5021, 0.3381], ["Ge", 0.125, 0.125, 0.2961], ["Ge", 0.375, 0.375, 0.2961], ["Ge", 0.125, 0.625, 0.2961], ["Ge", 0.375, 0.875, 0.2961], ["Ge", 0.625, 0.125, 0.2961], ["Ge", 0.875, 0.375, 0.2961], ["Ge", 0.625, 0.625, 0.2961], ["Ge", 0.875, 0.875, 0.2961], ["Ge", 0.0, 0.0, 0.2538], ["Ge", 0.25, 0.25, 0.2538], ["Ge", 0.0, 0.5, 0.2538], ["Ge", 0.25, 0.75, 0.2538], ["Ge", 0.5, 0.0, 0.2538], ["Ge", 0.75, 0.25, 0.2538], ["Ge", 0.5, 0.5, 0.2538], ["Ge", 0.75, 0.75, 0.2538], ["Ge", 0.125, 0.375, 0.2115], ["Ge", 0.375, 0.125, 0.2115], ["Ge", 0.125, 0.875, 0.2115], ["Ge", 0.375, 0.625, 0.2115], ["Ge", 0.625, 0.375, 0.2115], ["Ge", 0.875, 0.125, 0.2115], ["Ge", 0.625, 0.875, 0.2115], ["Ge", 0.875, 0.625, 0.2115], ["Ge", 0.0, 0.25, 0.1692], ["Ge", 0.25, 0.0, 0.1692], ["Ge", 0.0, 0.75, 0.1692], ["Ge", 0.25, 0.5, 0.1692], ["Ge", 0.5, 0.25, 0.1692], ["Ge", 0.75, 0.0, 0.1692], ["Ge", 0.5, 0.75, 0.1692], ["Ge", 0.75, 0.5, 0.1692], ["Ge", 0.125, 0.125, 0.1269], ["Ge", 0.375, 0.375, 0.1269], ["Ge", 0.125, 0.625, 0.1269], ["Ge", 0.375, 0.875, 0.1269], ["Ge", 0.625, 0.125, 0.1269], ["Ge", 0.875, 0.375, 0.1269], ["Ge", 0.625, 0.625, 0.1269], ["Ge", 0.875, 0.875, 0.1269], ["Ge", 0.0027, 0.998, 0.0839], ["Ge", 0.256, 0.2459, 0.0824], ["Ge", 0.9985, 0.5024, 0.0851], ["Ge", 0.2515, 0.7481, 0.0855], ["Ge", 0.506, 0.9995, 0.0837], ["Ge", 0.7552, 0.2443, 0.0833], ["Ge", 0.5066, 0.493, 0.0833], ["Ge", 0.7494, 0.7492, 0.0822], ["Ge", 0.1284, 0.3803, 0.045], ["Ge", 0.3905, 0.1267, 0.0385], ["Ge", 0.1372, 0.881, 0.0427], ["Ge", 0.3777, 0.621, 0.0453], ["Ge", 0.6357, 0.3702, 0.0394], ["Ge", 0.8758, 0.1128, 0.0399], ["Ge", 0.642, 0.8902, 0.0396], ["Ge", 0.8733, 0.6181, 0.0394], ["Ge", 0.9966, 0.2622, 0.0055], ["Ge", 0.2912, 0.9738, 0.9986], ["Ge", 0.0202, 0.7391, 0.005], ["Ge", 0.2393, 0.5149, 0.0008], ["Ge", 0.5328, 0.2344, 0.9933], ["Ge", 0.7499, 0.0216, 0.9827], ["Ge", 0.4944, 0.7637, 0.0089], ["Ge", 0.7787, 0.4665, 0.9923], ["Mg", 0.3693, 0.6186, 0.7686], ["Mg", 0.6816, 0.0246, 0.7975], ["O", 0.744, 0.6281, 0.7532], ["Mg", 0.3077, 0.8109, 0.6158], ["Mg", 0.7318, 0.2261, 0.7572], ["Mg", 0.2787, 0.3905, 0.557], ["Mg", 0.8101, 0.9222, 0.6502], ["Mg", 0.3702, 0.3628, 0.9121], ["O", 0.217, 0.1671, 0.6709], ["In", 0.8378, 0.3936, 0.692], ["Mg", 0.8379, 0.511, 0.7818], ["In", 0.6334, 0.1086, 0.5142], ["Mg", 0.6126, 0.3959, 0.914], ["O", 0.2326, 0.4845, 0.7704], ["O", 0.5065, 0.762, 0.8954], ["O", 0.7945, 0.1763, 0.8112], ["Mg", 0.6552, 0.7709, 0.769], ["O", 0.1241, 0.4687, 0.5814], ["Mg", 0.7314, 0.0444, 0.8956], ["O", 0.0102, 0.3388, 0.7011], ["O", 0.4825, 0.1481, 0.7099], ["O", 0.7878, 0.7169, 0.8917], ["Mg", 0.1506, 0.9281, 0.7206], ["Mg", 0.1091, 0.3729, 0.9063], ["In", 0.1206, 0.1201, 0.921], ["O", 0.3896, 0.6926, 0.6514], ["Mg", 0.1059, 0.7135, 0.7694], ["O", 0.0873, 0.2481, 0.9633], ["Mg", 0.8041, 0.9162, 0.5596], ["Mg", 0.986, 0.4932, 0.5428], ["O", 0.2801, 0.4894, 0.9501], ["O", 0.7508, 0.7857, 0.6813], ["In", 0.2945, 0.2971, 0.6366], ["Mg", 0.3396, 0.1554, 0.8587], ["O", 0.0095, 0.1936, 0.5318], ["Mg", 0.9144, 0.9056, 0.925], ["Mg", 0.3257, 0.8525, 0.5088], ["In", 0.8448, 0.5459, 0.8869], ["Mg", 0.7297, 0.5259, 0.4882], ["O", 0.606, 0.556, 0.5401], ["O", 0.0123, 0.5146, 0.9119], ["O", 0.2337, 0.2299, 0.5816], ["Mg", 0.064, 0.9015, 0.6318], ["O", 0.6307, 0.7337, 0.8241], ["O", 0.3819, 0.4295, 0.6075], ["O", 0.0531, 0.0741, 0.7362], ["In", 0.8964, 0.9689, 0.7408], ["O", 0.7909, 0.8831, 0.7848], ["Mg", 0.6001, 0.5169, 0.7409], ["Mg", 0.0967, 0.6489, 0.9318], ["Mg", 0.1676, 0.5759, 0.4851], ["Mg", 0.1519, 0.1518, 0.7776], ["O", 0.9536, 0.9875, 0.6718], ["O", 0.4712, 0.5055, 0.8966], ["Mg", 0.0232, 0.912, 0.8497], ["Mg", 0.5014, 0.2754, 0.58], ["O", 0.0877, 0.9495, 0.9029], ["O", 0.4232, 0.3185, 0.5295], ["O", 0.0897, 0.0441, 0.8199], ["In", 0.0265, 0.1632, 0.6805], ["Mg", 0.2171, 0.6327, 0.5609], ["Mg", 0.4079, 0.8509, 0.7432], ["O", 0.4549, 0.2915, 0.8593], ["O", 0.2616, 0.7402, 0.7418], ["Mg", 0.0645, 0.191, 0.5866], ["Mg", 0.2784, 0.0587, 0.5787], ["O", 0.833, 0.4272, 0.527], ["O", 0.6303, 0.1228, 0.9749], ["O", 0.5152, 0.6998, 0.7368], ["O", 0.4575, 0.2071, 0.6351], ["O", 0.2512, 0.214, 0.4682], ["O", 0.7779, 0.0941, 0.5526], ["Mg", 0.2457, 0.7052, 0.6848], ["Mg", 0.5464, 0.2914, 0.6791], ["Mg", 0.2292, 0.9311, 0.8122], ["Mg", 0.9663, 0.7369, 0.4853], ["O", 0.7198, 0.2649, 0.6747], ["Mg", 0.6543, 0.759, 0.9271], ["O", 0.2229, 0.4812, 0.8535], ["Mg", 0.7943, 0.6776, 0.6303], ["O", 0.547, 0.6776, 0.9685], ["Mg", 0.2384, 0.6671, 0.8509], ["In", 0.3504, 0.3855, 0.8135], ["O", 0.3087, 0.2047, 0.7997], ["In", 0.8818, 0.687, 0.7186], ["O", 0.7945, 0.6828, 0.4728], ["O", 0.9908, 0.2403, 0.8906], ["Mg", 0.0886, 0.2365, 0.4826], ["O", 0.1294, 0.7863, 0.8232], ["O", 0.9428, 0.2204, 0.6261], ["O", 0.3648, 0.7574, 0.5596], ["O", 0.7526, 0.3943, 0.7481], ["O", 0.2316, 0.7424, 0.4746], ["Mg", 0.2556, 0.8972, 0.9073], ["O", 0.0395, 0.0652, 0.465], ["O", 0.8795, 0.831, 0.6075], ["In", 0.4914, 0.8617, 0.8429], ["O", 0.0596, 0.6453, 0.5273], ["O", 0.883, 0.5649, 0.6703], ["In", 0.5577, 0.7481, 0.6769], ["O", 0.2961, 0.5297, 0.5214], ["O", 0.1315, 0.6291, 0.9898], ["Mg", 0.3742, 0.1607, 0.5068], ["O", 0.9165, 0.4988, 0.8317], ["Mg", 0.1109, 0.467, 0.7243], ["O", 0.9075, 0.8599, 0.441], ["O", 0.3843, 0.9668, 0.6128], ["In", 0.5433, 0.5874, 0.8445], ["O", 0.4922, 0.9165, 0.6926], ["O", 0.2611, 0.0087, 0.5227], ["O", 0.8421, 0.4149, 0.4427], ["O", 0.1061, 0.0161, 0.5891], ["Mg", 0.4678, 0.5358, 0.6429], ["In", 0.7622, 0.1888, 0.6177], ["O", 0.8699, 0.9532, 0.8697], ["O", 0.4949, 0.3146, 0.9507], ["O", 0.2407, 0.7209, 0.907], ["O", 0.9872, 0.7748, 0.9555], ["O", 0.2129, 0.8826, 0.6679], ["O", 0.0092, 0.8164, 0.7336], ["O", 0.6785, 0.0296, 0.6375], ["O", 0.2834, 0.9847, 0.7576], ["Mg", 0.5494, 0.9946, 0.5953], ["O", 0.7432, 0.0676, 0.7336], ["O", 0.497, 0.1083, 0.5543], ["Mg", 0.9838, 0.7402, 0.57], ["O", 0.2402, 0.2469, 0.8969], ["Mg", 0.7613, 0.8332, 0.8463], ["O", 0.7094, 0.2285, 0.8974], ["O", 0.3828, 0.3926, 0.4388], ["O", 0.4874, 0.4931, 0.7899], ["In", 0.4354, 0.1035, 0.7683], ["O", 0.8624, 0.0775, 0.9467], ["O", 0.6725, 0.3147, 0.5849], ["O", 0.5212, 0.9347, 0.7802], ["O", 0.5057, 0.0778, 0.4709], ["O", 0.6799, 0.455, 0.8586], ["O", 0.039, 0.6183, 0.4461], ["Mg", 0.4596, 0.4743, 0.5083], ["O", 0.387, 0.8819, 0.448], ["Mg", 0.8447, 0.2524, 0.5261], ["In", 0.3667, 0.0456, 0.669], ["O", 0.7266, 0.9096, 0.9449], ["O", 0.634, 0.8707, 0.5636], ["O", 0.1318, 0.7326, 0.6056], ["O", 0.3836, 0.7005, 0.8222], ["O", 0.5698, 0.5152, 0.4631], ["In", 0.5481, 0.7099, 0.5667], ["O", 0.9484, 0.8663, 0.5282], ["O", 0.637, 0.9739, 0.8532], ["In", 0.4008, 0.6454, 0.928], ["O", 0.2616, 0.0209, 0.95], ["In", 0.0683, 0.0059, 0.5257], ["O", 0.1555, 0.5603, 0.6784], ["In", 0.642, 0.2731, 0.8414], ["Mg", 0.6187, 0.0427, 0.6948], ["Mg", 0.732, 0.4722, 0.5713], ["O", 0.0007, 0.5701, 0.757], ["In", 0.0473, 0.5561, 0.6298], ["O", 0.8913, 0.5848, 0.5897], ["In", 0.96, 0.177, 0.834], ["O", 0.5856, 0.1901, 0.7888], ["O", 0.3803, 0.8487, 0.9836], ["Mg", 0.8559, 0.2441, 0.9283], ["O", 0.0662, 0.4104, 0.4787], ["O", 0.8758, 0.3411, 0.9801], ["In", 0.0828, 0.459, 0.8125], ["O", 0.7416, 0.2188, 0.4778], ["O", 0.5307, 0.4585, 0.6902], ["O", 0.7373, 0.4875, 0.9419], ["O", 0.3344, 0.9733, 0.8574], ["O", 0.058, 0.2867, 0.7962], ["O", 0.6158, 0.6455, 0.624]]}, "structure_after_r2scan": {"lattice_angstrom": [[11.361, 0.0, 0.0], [0.0, 11.361, 0.0], [0.0, 0.0, 33.566]], "sites_fractional": [["Ge", 0.9844, 0.9878, 0.4231], ["Ge", 0.2781, 0.2743, 0.4227], ["Ge", 0.9903, 0.4797, 0.4302], ["Ge", 0.2696, 0.7753, 0.4262], ["Ge", 0.4771, 0.989, 0.4246], ["Ge", 0.764, 0.2712, 0.427], ["Ge", 0.491, 0.4802, 0.419], ["Ge", 0.7899, 0.7522, 0.4219], ["Ge", 0.1232, 0.3741, 0.3836], ["Ge", 0.3746, 0.1256, 0.3802], ["Ge", 0.1273, 0.8773, 0.3823], ["Ge", 0.3772, 0.6302, 0.3833], ["Ge", 0.6253, 0.366, 0.379], ["Ge", 0.8735, 0.1292, 0.3831], ["Ge", 0.6306, 0.8735, 0.3878], ["Ge", 0.8868, 0.6096, 0.3779], ["Ge", 0.0019, 0.2501, 0.3393], ["Ge", 0.2483, 0.001, 0.3384], ["Ge", 0.0019, 0.7495, 0.3385], ["Ge", 0.2485, 0.5026, 0.3404], ["Ge", 0.4996, 0.2455, 0.3372], ["Ge", 0.747, 0.001, 0.3407], ["Ge", 0.5041, 0.7535, 0.3406], ["Ge", 0.7477, 0.4992, 0.3374], ["Ge", 0.125, 0.125, 0.2961], ["Ge", 0.375, 0.375, 0.2961], ["Ge", 0.125, 0.625, 0.2961], ["Ge", 0.375, 0.875, 0.2961], ["Ge", 0.625, 0.125, 0.2961], ["Ge", 0.875, 0.375, 0.2961], ["Ge", 0.625, 0.625, 0.2961], ["Ge", 0.875, 0.875, 0.2961], ["Ge", 0.0, 0.0, 0.2538], ["Ge", 0.25, 0.25, 0.2538], ["Ge", 0.0, 0.5, 0.2538], ["Ge", 0.25, 0.75, 0.2538], ["Ge", 0.5, 0.0, 0.2538], ["Ge", 0.75, 0.25, 0.2538], ["Ge", 0.5, 0.5, 0.2538], ["Ge", 0.75, 0.75, 0.2538], ["Ge", 0.125, 0.375, 0.2115], ["Ge", 0.375, 0.125, 0.2115], ["Ge", 0.125, 0.875, 0.2115], ["Ge", 0.375, 0.625, 0.2115], ["Ge", 0.625, 0.375, 0.2115], ["Ge", 0.875, 0.125, 0.2115], ["Ge", 0.625, 0.875, 0.2115], ["Ge", 0.875, 0.625, 0.2115], ["Ge", 0.0, 0.25, 0.1692], ["Ge", 0.25, 0.0, 0.1692], ["Ge", 0.0, 0.75, 0.1692], ["Ge", 0.25, 0.5, 0.1692], ["Ge", 0.5, 0.25, 0.1692], ["Ge", 0.75, 0.0, 0.1692], ["Ge", 0.5, 0.75, 0.1692], ["Ge", 0.75, 0.5, 0.1692], ["Ge", 0.125, 0.125, 0.1269], ["Ge", 0.375, 0.375, 0.1269], ["Ge", 0.125, 0.625, 0.1269], ["Ge", 0.375, 0.875, 0.1269], ["Ge", 0.625, 0.125, 0.1269], ["Ge", 0.875, 0.375, 0.1269], ["Ge", 0.625, 0.625, 0.1269], ["Ge", 0.875, 0.875, 0.1269], ["Ge", 0.0015, 0.9983, 0.0845], ["Ge", 0.2546, 0.2461, 0.0832], ["Ge", 0.9982, 0.502, 0.0852], ["Ge", 0.2493, 0.7484, 0.0857], ["Ge", 0.5054, 0.999, 0.0836], ["Ge", 0.7552, 0.2441, 0.0835], ["Ge", 0.5052, 0.4935, 0.0839], ["Ge", 0.7495, 0.7473, 0.0823], ["Ge", 0.1259, 0.3778, 0.0447], ["Ge", 0.3844, 0.1233, 0.0388], ["Ge", 0.1304, 0.877, 0.0424], ["Ge", 0.3735, 0.6188, 0.0454], ["Ge", 0.6297, 0.3666, 0.0399], ["Ge", 0.8718, 0.1083, 0.0399], ["Ge", 0.6361, 0.8831, 0.0391], ["Ge", 0.87, 0.6133, 0.0387], ["Ge", 0.9919, 0.2582, 0.0065], ["Ge", 0.2834, 0.9706, 0.9995], ["Ge", 0.0154, 0.7336, 0.0046], ["Ge", 0.2339, 0.5144, 0.0014], ["Ge", 0.5274, 0.2288, 0.9947], ["Ge", 0.7393, 0.0101, 0.9839], ["Ge", 0.4858, 0.7604, 0.0083], ["Ge", 0.7734, 0.4579, 0.993], ["Mg", 0.3509, 0.6213, 0.7685], ["Mg", 0.6679, 0.019, 0.7957], ["O", 0.7291, 0.6213, 0.754], ["Mg", 0.2884, 0.818, 0.6155], ["Mg", 0.7232, 0.2218, 0.7581], ["Mg", 0.2648, 0.3923, 0.5589], ["Mg", 0.7869, 0.917, 0.6502], ["Mg", 0.3633, 0.353, 0.9123], ["O", 0.208, 0.1653, 0.6702], ["In", 0.8275, 0.387, 0.6916], ["Mg", 0.8269, 0.5028, 0.7815], ["In", 0.6323, 0.0877, 0.5102], ["Mg", 0.6056, 0.3842, 0.9152], ["O", 0.2217, 0.4834, 0.7678], ["O", 0.4943, 0.742, 0.8905], ["O", 0.785, 0.1671, 0.8113], ["Mg", 0.6424, 0.768, 0.7662], ["O", 0.0731, 0.4274, 0.5798], ["Mg", 0.7194, 0.0293, 0.8958], ["O", 0.9976, 0.3292, 0.7019], ["O", 0.4599, 0.15, 0.706], ["O", 0.7557, 0.6919, 0.8868], ["Mg", 0.1366, 0.9117, 0.723], ["Mg", 0.0914, 0.3594, 0.9107], ["In", 0.112, 0.1141, 0.921], ["O", 0.3677, 0.6993, 0.6512], ["Mg", 0.0831, 0.706, 0.7686], ["O", 0.0786, 0.2446, 0.963], ["Mg", 0.7881, 0.9054, 0.5597], ["Mg", 0.9769, 0.4826, 0.5332], ["O", 0.2772, 0.4845, 0.9511], ["O", 0.731, 0.7826, 0.6828], ["In", 0.2949, 0.29, 0.6352], ["Mg", 0.323, 0.1513, 0.8566], ["O", 0.9895, 0.2047, 0.5318], ["Mg", 0.9118, 0.9039, 0.9261], ["Mg", 0.3119, 0.8653, 0.508], ["In", 0.838, 0.5307, 0.8871], ["Mg", 0.7322, 0.5159, 0.4781], ["O", 0.5769, 0.5502, 0.5461], ["O", 0.0052, 0.5075, 0.9122], ["O", 0.2201, 0.229, 0.5818], ["Mg", 0.0356, 0.8961, 0.6316], ["O", 0.6109, 0.7318, 0.8206], ["O", 0.322, 0.4547, 0.6124], ["O", 0.0413, 0.0641, 0.735], ["In", 0.8799, 0.9651, 0.738], ["O", 0.7761, 0.879, 0.7828], ["Mg", 0.5824, 0.52, 0.7419], ["Mg", 0.0882, 0.6446, 0.9306], ["Mg", 0.161, 0.5756, 0.4844], ["Mg", 0.1433, 0.1392, 0.7768], ["O", 0.9283, 0.9866, 0.6713], ["O", 0.468, 0.4948, 0.8971], ["Mg", 0.0115, 0.9067, 0.8493], ["Mg", 0.5162, 0.2706, 0.5735], ["O", 0.0777, 0.944, 0.9029], ["O", 0.4095, 0.3221, 0.532], ["O", 0.0801, 0.0377, 0.8202], ["In", 0.0181, 0.1558, 0.6791], ["Mg", 0.2093, 0.6501, 0.5582], ["Mg", 0.3924, 0.8462, 0.7462], ["O", 0.4444, 0.2822, 0.8594], ["O", 0.235, 0.7431, 0.7389], ["Mg", 0.0473, 0.2517, 0.5844], ["Mg", 0.2456, 0.0584, 0.5803], ["O", 0.8175, 0.4344, 0.5208], ["O", 0.6319, 0.1242, 0.9765], ["O", 0.497, 0.6981, 0.7371], ["O", 0.4692, 0.2446, 0.6289], ["O", 0.2399, 0.2166, 0.4693], ["O", 0.7714, 0.0778, 0.5496], ["Mg", 0.2191, 0.7012, 0.6819], ["Mg", 0.536, 0.2991, 0.6789], ["Mg", 0.2279, 0.9048, 0.8121], ["Mg", 0.9588, 0.7377, 0.484], ["O", 0.7055, 0.2678, 0.6714], ["Mg", 0.6395, 0.7531, 0.9253], ["O", 0.2206, 0.4881, 0.8497], ["Mg", 0.7729, 0.6728, 0.6306], ["O", 0.5345, 0.6767, 0.9667], ["Mg", 0.2268, 0.6694, 0.849], ["In", 0.3446, 0.3849, 0.8135], ["O", 0.2992, 0.205, 0.7981], ["In", 0.8638, 0.6779, 0.7175], ["O", 0.7887, 0.6791, 0.4689], ["O", 0.9765, 0.2298, 0.8915], ["Mg", 0.0736, 0.2391, 0.4821], ["O", 0.1042, 0.7764, 0.8228], ["O", 0.9317, 0.2197, 0.6266], ["O", 0.3467, 0.7681, 0.5597], ["O", 0.7411, 0.3879, 0.7474], ["O", 0.2267, 0.7429, 0.4756], ["Mg", 0.2458, 0.8934, 0.9078], ["O", 0.0251, 0.0657, 0.4665], ["O", 0.8618, 0.8252, 0.6086], ["In", 0.4775, 0.8603, 0.8412], ["O", 0.0497, 0.6408, 0.5272], ["O", 0.861, 0.5583, 0.6689], ["In", 0.5361, 0.7469, 0.6773], ["O", 0.2816, 0.5311, 0.5237], ["O", 0.1281, 0.6276, 0.9883], ["Mg", 0.3621, 0.1607, 0.5093], ["O", 0.9097, 0.4892, 0.8313], ["Mg", 0.0963, 0.4617, 0.7226], ["O", 0.8993, 0.8613, 0.4402], ["O", 0.366, 0.9774, 0.6137], ["In", 0.5579, 0.5821, 0.849], ["O", 0.4737, 0.9149, 0.6941], ["O", 0.2456, 0.0168, 0.5236], ["O", 0.8359, 0.4116, 0.4381], ["O", 0.0858, 0.0004, 0.5892], ["Mg", 0.4384, 0.5381, 0.644], ["In", 0.7539, 0.1833, 0.6174], ["O", 0.8566, 0.9316, 0.8711], ["O", 0.4871, 0.3052, 0.9515], ["O", 0.2322, 0.7166, 0.9061], ["O", 0.9769, 0.7672, 0.955], ["O", 0.1912, 0.8848, 0.6673], ["O", 0.9884, 0.8087, 0.7319], ["O", 0.6603, 0.0287, 0.6363], ["O", 0.2701, 0.9825, 0.7572], ["Mg", 0.5315, 0.9965, 0.5937], ["O", 0.7257, 0.0663, 0.7322], ["O", 0.499, 0.1088, 0.5509], ["Mg", 0.9651, 0.7322, 0.5694], ["O", 0.2274, 0.2444, 0.8963], ["Mg", 0.7473, 0.8224, 0.8438], ["O", 0.6986, 0.2131, 0.898], ["O", 0.3736, 0.3913, 0.4387], ["O", 0.474, 0.5048, 0.794], ["In", 0.4236, 0.1049, 0.7659], ["O", 0.8573, 0.064, 0.9491], ["O", 0.6922, 0.3038, 0.5753], ["O", 0.5082, 0.9387, 0.7794], ["O", 0.4985, 0.0695, 0.4695], ["O", 0.677, 0.4379, 0.8596], ["O", 0.0396, 0.6232, 0.4449], ["Mg", 0.4486, 0.4766, 0.5106], ["O", 0.377, 0.8821, 0.4465], ["Mg", 0.8176, 0.2575, 0.5281], ["In", 0.335, 0.027, 0.673], ["O", 0.7087, 0.9044, 0.9438], ["O", 0.6152, 0.8675, 0.5632], ["O", 0.1137, 0.7215, 0.6053], ["O", 0.3468, 0.7417, 0.8141], ["O", 0.5612, 0.5107, 0.4645], ["In", 0.5268, 0.7094, 0.5684], ["O", 0.9325, 0.8597, 0.5282], ["O", 0.6254, 0.9676, 0.8522], ["In", 0.3898, 0.6339, 0.9274], ["O", 0.2495, 0.0166, 0.951], ["In", 0.0389, 0.0147, 0.5289], ["O", 0.1242, 0.5604, 0.6767], ["In", 0.6304, 0.2578, 0.8424], ["Mg", 0.5983, 0.0455, 0.6931], ["Mg", 0.7263, 0.4785, 0.5669], ["O", 0.9841, 0.5617, 0.756], ["In", 0.0268, 0.5446, 0.6258], ["O", 0.8663, 0.5851, 0.5883], ["In", 0.9525, 0.1736, 0.8334], ["O", 0.5744, 0.1886, 0.7877], ["O", 0.3738, 0.8486, 0.9836], ["Mg", 0.8426, 0.229, 0.9301], ["O", 0.0526, 0.4157, 0.4778], ["O", 0.8691, 0.3328, 0.9809], ["In", 0.0766, 0.4535, 0.8111], ["O", 0.7327, 0.2142, 0.476], ["O", 0.5092, 0.4639, 0.6916], ["O", 0.7315, 0.4757, 0.9426], ["O", 0.3219, 0.9707, 0.8583], ["O", 0.0527, 0.2798, 0.7962], ["O", 0.5933, 0.6505, 0.6258]]}, "definitions": "The barrier for holes is the channel's valence edge less the insulator's, and that for electrons is the insulator's conduction edge less the channel's. By our own rule, the glass's valence edge passes over one filled level for every 20 anions, which in oxides usually puts it 0.2 to 0.7 eV under the highest, and with nitrogen can put it further. Its conduction edge passes over up to as many empty levels that are spread over fewer than ten atoms.", "run_times": ["r²SCAN and HSE06 on the channel's crystal in our DFT code (8 atoms): 44 s on 16 vCPUs (Intel Xeon).", "melt, quench and vibrations of the glass with PET-MAD, 6 runs (129 atoms): 2,327 to 3,607 s each on 4 vCPUs (AMD EPYC).", "r²SCAN relaxation of the glass in our DFT code, 6 runs (129 atoms): 152 to 751 s each on 16 vCPUs (Intel Xeon).", "levels of the glass in our DFT code, once with HSE06 and twice with dielectric-dependent PBE0, 6 runs (129 atoms): 602 to 876 s each on 16 vCPUs (Intel Xeon).", "melt and quench of the insulator on the channel with PET-MAD, 10 runs (261 atoms): 727 to 1,383 s each on 16 vCPUs (AMD EPYC, Intel Xeon).", "r²SCAN relaxation of the stack in our DFT code, 10 runs (261 atoms): 333 to 827 s each on 16 vCPUs (Intel Xeon)."]}